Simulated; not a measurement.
{"formula": "NaMn(SO4)2", "space_group": "P-1", "property": "relaxed structure and formation energy", "method": {"name": "r²SCAN+U (U = 1.7 eV on Mn)", "program": "dft", "known_error": "On oxides and halides with a U in our tests, it missed measured formation enthalpies by 0.03 eV per atom and volumes by 1% on average. Its competing phases and elements may have used any of our builds. Put on one zero, their energies agreed within 0.13 meV per atom in nine of ten, but about one magnetic run in fifty ended in another state."}, "notes": ["A learned potential took the relaxation's first steps, and DFT finished it. No distortion of lower symmetry was looked for, except any that an order of spins or orbitals brings, so the crystal may be unstable against one.", "The hull is built from a list of measured and predicted phases of these elements, in the same method. Most of those were relaxed by a learned potential and then loosely by DFT, which in a few left the potential's cell as it was.", "The energies of the metals with a U, and of O₂, F₂ and Cl₂, each have a shift that is fitted to measured formation enthalpies.", "A label such as O1 counts that element's sites, in the structure's order.", "Through its 6 O, Na shares edges with 2 Mn, and corners with 6 S. Through its 6 O, Mn shares edges with 2 Na, and corners with 6 S. Through its 4 O, S shares corners with 3 Na and 3 Mn.", "The formation energy is relative to bcc Na, Mn's fitted energy, orthorhombic S₈ and O₂'s fitted energy.", "Our list of phases has no other structure of this formula, so none was compared.", "In our tests on oxides, the gap in r²SCAN with a U missed measured ones by 0.5 eV on average, and was about as often too wide as too narrow.", "r²SCAN+U can choose the wrong magnetic order, or give one to a crystal that really has none."], "caution": "Some of these results are doubtful; see the notes after them.", "structure": {"cell": {"a": 4.654, "b": 4.823, "c": 7.108, "alpha": 86, "beta": 88.58, "gamma": 67.48}, "sites": [["Na", "1a", 0, 0, 0], ["Mn", "1b", 0, 0, 0.5], ["S", "2i", 0.3671, 0.3564, 0.2753], ["O", "2i", 0.2407, 0.2397, 0.4448], ["O", "2i", 0.2654, 0.6837, 0.2863], ["O", "2i", 0.2847, 0.2769, 0.099], ["O", "2i", 0.2815, 0.7835, 0.7059]], "relaxed_in": "r²SCAN+U (U = 1.7 eV on Mn)", "before_relaxation": {"source": "a guess, made by putting other elements into another crystal's structure, and relaxing or resizing it with learned potentials", "space_group": "P-1", "cell": {"a": 4.643, "b": 4.844, "c": 7.146, "alpha": 86.49, "beta": 89.25, "gamma": 66.5}, "sites": [["Na", "1a", 0, 0, 0], ["Mn", "1b", 0, 0, 0.5], ["S", "2i", 0.3595, 0.3533, 0.2764], ["O", "2i", 0.2343, 0.2404, 0.4435], ["O", "2i", 0.2549, 0.6804, 0.2851], ["O", "2i", 0.2794, 0.2703, 0.1018], ["O", "2i", 0.2867, 0.7876, 0.7028]]}}, "values": {"formation_energy_eV_per_atom": -1.803, "energy_above_hull_meV_per_atom": 0, "band_gap_eV": 1.19, "gap_is_direct": false, "least_direct_gap_eV": 1.44, "density_g_per_cm3": 3.05, "volume_Å3_per_atom": 12.25, "magnetic_order": "ferromagnetic", "kind_of_order_is_decided_in_this_method": false, "net_moment_μB_per_formula_unit": 4.0, "dimensions_of_bonding": 3, "is_polar": false, "nearest_neighbours_Å": {"S–O": 1.44, "Mn–O": 1.91, "Na–O": 2.36}, "neighbours": {"Na": "6 O (2 at 2.36, 2 at 2.50 and 2 at 2.51 Å) [2 more O at 3.16 Å]", "Mn": "6 O (2 at 1.91, 2 at 1.94 and 2 at 2.22 Å) [MnO₆ octahedron, uneven bonds, angles 86 to 94°]", "S": "4 O at 1.44 to 1.52 Å", "O1": "1 S at 1.50 Å and 1 Mn at 1.91 Å (S–O–Mn 138°)", "O2": "1 S at 1.47 Å, 1 Mn at 2.22 Å (S–O–Mn 133°) and 1 Na at 2.50 Å", "O3": "1 S at 1.44 Å and 1 Na at 2.36 Å", "O4": "1 S at 1.52 Å, 1 Mn at 1.94 Å (S–O–Mn 134°) and 1 Na at 2.51 Å"}, "shortest_distances_of_other_pairs_Å": {"Na–Mn": 3.55}, "lowest_mixture_of_other_formulas": [{"formula": "Mn2(SO4)3", "space_group": "P2_1/c", "share_of_atoms": 0.567, "formation_energy_eV_per_atom": -1.668, "structure_is_from": "the Materials Project"}, {"formula": "Na6Mn(SO4)4", "space_group": "P2_1/c", "share_of_atoms": 0.225, "formation_energy_eV_per_atom": -2.017, "structure_is_from": "the Materials Project"}, {"formula": "Na2S2O7", "space_group": "P-1", "share_of_atoms": 0.183, "formation_energy_eV_per_atom": -1.842, "structure_is_from": "the Materials Project"}, {"formula": "MnO2", "space_group": "P4_2/mnm", "share_of_atoms": 0.025, "formation_energy_eV_per_atom": -1.836, "structure_is_from": "the Materials Project"}], "energy_above_that_mixture_meV_per_atom": -20}, "notes_on_the_results": {"notes": ["The relaxed crystal is itself among the listed phases, one built by analogy with a form of KMnS₂O₈.", "The magnetic order is undecided, since the lowest states are too close to rank with confidence.", "Occupations of the d shells' natural orbitals, out of 1 for each spin, with U = 1.7 eV on Mn: Mn, majority 1.00, 0.99 × 2, 0.98, 0.43 and minority 0.22, 0.12, 0.09, 0.06, 0.04.", "The electrons with a U may settle in several states, and this is the lowest that a search found in this cell.", "The band gap is indirect, from the zone-boundary point k = (0.5, 0.5, 0) to a point near k = (0, 0.21, 0.17). Both edges of the gap belong to the majority spin. The least direct gap within one spin lies at a point near k = (0.25, 0.39, 0.02). Here k is in the reciprocal axes of the conventional cell."]}, "run_times": {"relaxation_and_ground_state": ["The learned potential PET-OMat, first guess at the structure, which DFT may not use (12 atoms): 6 s on 4 vCPUs (AMD EPYC).", "r²SCAN+U single point, 9 runs (12 atoms, spin-polarised): from 14 s (40 k-points, light settings) to 32 s (80 k-points, light settings) on 4 vCPUs (Intel Xeon), summing to 3.8 min.", "r²SCAN+U single point, 10 runs (spin-polarised): from 6 s (24 atoms, 40 k-points, light settings) to 2.2 min (48 atoms, 80 k-points) on 16 vCPUs (Intel Xeon), summing to 4.3 min.", "r²SCAN+U search for the lowest filling of the orbitals, 2 runs (12 atoms, 18 k-points, spin-polarised, light settings): 14 to 17 s each on 4 vCPUs (Intel Xeon).", "r²SCAN+U relaxation, 3 runs (12 atoms, spin-polarised): from 17 s (75 k-points, 10 steps) to 74 s (320 k-points, 2 steps) on 16 vCPUs (Intel Xeon), summing to 1.9 min.", "r²SCAN+U single point with band energies, 3 runs (12 atoms, 320 k-points, spin-polarised): from 19 s (bands at 30 k-points) to 22 s (bands at 53 k-points) on 16 vCPUs (Intel Xeon), summing to 62 s.", "Together these used 2.2 vCPU-hours."]}}